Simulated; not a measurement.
{"formula": "Ba5SrBi4", "space_group": "C2/m", "property": "orbital make-up of the electronic states", "method": {"name": "r²SCAN+rVV10, with Löwdin's projections of the states", "program": "our DFT code", "known_error": "In our tests on 61 crystals, our DFT code and VASP agreed within 0.05 eV on a centre and 1 point on a share nine times in ten, but another choice of orbitals often changes a share by 10 to 60% of itself, and typically moves a centre by 0.1 eV, or by 0.3 for an early metal's d and 0.7 for a metal's p."}, "notes": ["Our DFT code projects the states on free atoms' orbitals, made orthogonal by Löwdin's method, and our own script averages over energy, so counts and shares are approximate.", "A shell's centre is the mean energy of the middle 80% of its filled states, over all its element's atoms, and its marks are the means around their 10% and 90% points. Its count includes its share of the bonds, so a formally empty shell has one too.", "Energies are from the Fermi level, and states are counted down to −17 eV. A shell may have gaps between its marks, so its centre is a mean and needn't be a level. Weight in a distant band can pull a mark far out, and the centre too.", "Densities of states are of both spins, and are converged to about 5%, except beside narrow peaks and in dips. Those at the Fermi level are averaged over about 0.1 eV, so beside a steep edge they take in its tail.", "The rest of the states lies in shells that aren't named, such as most elements' outer s, or in no orbital, as between the atoms. Most metals' empty p shells aren't projected on, so their neighbours' counts and shares take in part of that weight.", "The empty d shells of Ba and Sr are projected on for the shares, and not for the counts.", "The d shells of Ba and Sr are wide enough to take in part of the neighbours' states, so their weight at the Fermi level can be too high.", "These states are calculated without spin–orbit coupling, which would split Ba 5p and Bi 6p."], "caution": "The crystal's structure or ground state is in some doubt; see the notes after the results.", "values": {"filled_shells": {"Ba 5p": {"electrons_per_atom": 6.0, "centre_eV": -14.47, "lower_mark_eV": -14.8, "upper_mark_eV": -14.2}, "Bi 6s": {"electrons_per_atom": 1.8, "centre_eV": -10.24, "lower_mark_eV": -10.6, "upper_mark_eV": -10.1}, "Bi 6p": {"electrons_per_atom": 4.9, "centre_eV": -1.77, "lower_mark_eV": -2.6, "upper_mark_eV": -1.0}}, "states_at_the_fermi_level_per_eV_per_atom": 0.066, "mean_states_per_eV_per_atom_in_ranges_from_the_fermi_level": {"−1.5 to 0 eV": 0.55, "−0.3 to 0 eV": 0.081, "0 to 0.3 eV": 0.12, "0 to 1.5 eV": 0.72}, "shares_at_the_fermi_level_percent": {"Ba 5d": 49, "Bi 6p": 37, "Sr 4d": 7, "Bi 6s": 1, "the rest": 7}, "states_at_the_fermi_level_per_eV_per_atom_of_its_element": {"Ba 5d": 0.064, "Sr 4d": 0.044, "Bi 6s": 0.001, "Bi 6p": 0.061}}, "structure": {"cell": {"a": 18.2, "b": 5.764, "c": 8.634, "beta": 89.9}, "sites": [["Ba", "2a", 0, 0, 0], ["Ba", "4i", 0.3411, 0, 0.9857], ["Ba", "4i", 0.3414, 0, 0.5179], ["Sr", "2c", 0, 0, 0.5], ["Bi", "4i", 0.1852, 0, 0.2498], ["Bi", "4i", 0.485, 0, 0.2549]], "relaxed_in": "r²SCAN+rVV10", "starting_structure": "a calculated one from the Alexandria database"}, "ground_state": {"method": "r²SCAN+rVV10", "program": "our DFT code", "energy_above_hull_meV_per_atom": 75, "magnetic_order": "none"}, "notes_on_the_results": {"notes": ["Within 1.5 eV of the Fermi level the density of states, per eV and atom and averaged over about 0.1 eV, is highest (1.60) at −1.30 eV. It stays above half of that from −2.68 to −0.98 eV, which reaches beyond those 1.5 eV. Within 1.5 eV of the Fermi level it is lowest (0.052) at −0.05 eV.", "The remaining notes are on the crystal's structure and ground state.", "The ground state's bands, in r²SCAN+rVV10, touch or overlap only slightly, and that functional can close a real gap.", "Spin–orbit coupling takes the ground state's density of states at the Fermi level from 0.07 to 0.09 per eV per atom."]}, "run_times": {"this_property": ["Our DFT code, r²SCAN+rVV10 single point with density of states, 2 runs (10 atoms, 196 k-points, 1,152-point k-mesh for the density of states): 75 s to 1.7 min each on 16 vCPUs (AMD EPYC).", "Of these, the runs added for the analysis of the shells (methods run: r²SCAN+rVV10) used 27 vCPU-minutes.", "Of these, the runs added for the analysis of the Fermi level (methods run: r²SCAN+rVV10) used 20 vCPU-minutes.", "A calculation may also rest on runs that weren't added for it."]}}